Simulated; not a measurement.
{"formula": "Cs3Eu2Cl9", "space_group": "P-3m1", "property": "electric field gradients and quadrupole couplings", "method": {"name": "r²SCAN+rVV10", "program": "dft", "known_error": "In our tests on 74 crystals, none a known magnet or with a U, 83 quadrupole couplings lay typically 10% from the measured ones, but small ones can be far off, and in four salts with nearly degenerate d orbitals Fe's Mössbauer splittings were mostly 1.6 to 3 times too large."}, "notes": ["The gradients are for atoms at rest. Vzz is the tensor's principal value of largest size. A coupling is the size of eQVzz/h, for the isotope's tabulated quadrupole moment Q (Stone, IAEA, INDC(NDS)-0833, 2021). A site's number counts its element's sites in the structure's order.", "Spin–orbit coupling is left out, which can move the gradients at and beside Eu. In our tests it moved some heavy elements' by next to nothing, and Bi's in Bi₂Se₃ by over half.", "The gradients are those of the magnetic state, whose order, uneven filling of the orbitals or slight distortion can give a site a gradient or an asymmetry that the structure's symmetry forbids. Where it makes a site's atoms differ, the largest is given. An NQR line leaves out the hyperfine field of that order, which would split it.", "The remaining notes are on the crystal's structure and ground state.", "r²SCAN puts Eu's filled 4f levels too high, which narrows the gap of a compound of divalent Eu or closes it, and its volume can be 5% too small. It also binds trivalent Eu too weakly, by about 0.6 eV for each Eu atom beyond its usual error, in our test against measurement.", "Beside the open 4f shell of trivalent Ce, Eu or Yb, the gap in r²SCAN+rVV10 usually opens at the 4f levels, and was 4 to 8 times too narrow in our tests on five oxides.", "r²SCAN+rVV10 can choose the wrong magnetic order, or give one to a crystal that really has none."], "caution": "The crystal's structure or ground state is in some doubt; see the notes after the results.", "structure": {"cell": {"a": 7.538, "c": 9.242}, "sites": [["Cs", "1a", 0, 0, 0], ["Cs", "2d", "1/3", "2/3", 0.3511], ["Eu", "2d", "1/3", "2/3", 0.8164], ["Cl", "3e", 0.5, 0, 0], ["Cl", "6i", 0.1633, 0.8367, 0.6718]], "relaxed_in": "r²SCAN+rVV10", "starting_structure": "a calculated one, made by putting other elements into a structure from the Materials Project or the Crystallography Open Database and relaxing it with the learned potential PET-OMat"}, "values": {"sites": {"Cs1": {"Vzz_1e21_V_per_m2": -4.4, "asymmetry": 0.0, "isotope": "133Cs", "quadrupole_coupling_size_MHz": 0.365, "highest_NQR_line_MHz": 0.078}, "Cs2": {"Vzz_1e21_V_per_m2": 2.64, "asymmetry": 0.0, "isotope": "133Cs", "quadrupole_coupling_size_MHz": 0.219, "highest_NQR_line_MHz": 0.047}, "Eu": {"Vzz_1e21_V_per_m2": null}, "Cl1": {"Vzz_1e21_V_per_m2": 5.02, "asymmetry": 0.24, "Vzz_axis": "towards a neighbouring Eu", "isotope": "35Cl", "quadrupole_coupling_size_MHz": 9.92, "highest_NQR_line_MHz": 5.01}, "Cl2": {"Vzz_1e21_V_per_m2": 2.4, "asymmetry": 0.04, "Vzz_axis": "at 27° to its shortest bond (to Eu)", "isotope": "35Cl", "quadrupole_coupling_size_MHz": 4.74, "highest_NQR_line_MHz": 2.37}}}, "ground_state": {"method": "r²SCAN+rVV10", "program": "dft", "energy_above_hull_meV_per_atom": 32, "magnetic_order": "ferromagnetic", "kind_of_order_is_decided_in_this_method": false}, "notes_on_the_results": {"notes": ["In 10²¹ V/m², Vzz comes out as +2.43 (asymmetry 0.00) at Eu. That isn't given as a value, since the f shell isn't half full, and this calculation can't be relied on for which of its orbitals are filled.", "By Löwdin's projections, Cl1's p orbital along the axis of Vzz holds 1.75 electrons, and the two across it 1.83 each on average; Cl2's p orbital along the axis of Vzz holds 1.76 electrons, and the two across it 1.81 each on average. These counts move charge from anions to cations, so they compare only between sites with like neighbours, and to about 0.03 electron. In our tests an imbalance of under 0.2 electron followed the gradient poorly.", "The remaining notes are on the crystal's structure and ground state.", "The crystal's relaxation began in space group P321 with 14 atoms in the primitive cell, and ended within 0.03 Å of the higher symmetry of space group P-3m1.", "Another structure of this formula, one built by analogy with a form of Cs₃Y₂Cl₉, in space group R-3c, lies 16 meV per atom below the crystal.", "Its Eu has a moment of about 6 μB, which marks it as trivalent, or nearly so. The real trivalent ion has no moment in its ground state, since its orbital moment, which is left out here, cancels its spin. r²SCAN+rVV10 also puts its one empty majority-spin 4f level at or just above the Fermi level, which closes any real gap or makes it far too narrow.", "The magnetic order is undecided, since the lowest states are too close to rank with confidence."]}, "run_times": {"this_property": ["r²SCAN+rVV10 single point with electric field gradients (14 atoms, 100 k-points, spin-polarised): 66 s on 16 vCPUs (Intel Xeon).", "r²SCAN+rVV10 single point (14 atoms, 100 k-points, spin-polarised): 81 s on 16 vCPUs (Intel Xeon).", "Together these used 39 vCPU-minutes."]}}